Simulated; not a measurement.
{"formula": "BiPtSe", "space_group": "P3m1", "property": "Bader charges", "method": {"name": "r²SCAN, with Bader's analysis of the density", "program": "our DFT code", "known_error": "In our tests on over 100 crystals, our DFT code's and VASP's mean charges of an element differed by 0.01 e in the median, and by about 0.3 e at most, in perchlorates, where our DFT code's match a calculation with all the electrons."}, "notes": ["A Bader charge is not an oxidation state: in a salt it's usually smaller, and in an alloy it also counts how the atoms share the space.", "Our own script averages the atoms' charges, and gives any maximum of the density on a bond between two like atoms of a non-metal or metalloid to those atoms.", "Electrons between the atoms, as in an electride, count as an atom's unless the density has a maximum there.", "The values leave out spin–orbit coupling."], "structure": {"cell": {"a": 4.001, "c": 5.097}, "sites": [["Bi", "1a", 0, 0, 0], ["Pt", "1b", "1/3", "2/3", 0.2895], ["Se", "1c", "2/3", "1/3", 0.5202]], "relaxed_in": "r²SCAN", "starting_structure": "a calculated one from the Alexandria database"}, "values": {"mean_charges_e": {"Bi": 0.78, "Pt": -0.45, "Se": -0.34}, "mean_basin_volumes_Å3": {"Bi": 25.3, "Pt": 21.7, "Se": 23.7}}, "ground_state": {"method": "r²SCAN", "program": "our DFT code", "energy_above_hull_meV_per_atom": 57, "magnetic_order": "none"}, "notes_on_the_results": {"notes": ["The remaining notes are on the crystal's structure and ground state.", "The crystal lies 57 meV per atom above another structure of this formula, one from the Materials Project in space group P2_13."]}, "run_times": {"this_property": ["Our DFT code, r²SCAN single point with Bader charges (3 atoms, 3,757 k-points): 50 s on 4 vCPUs (Intel Xeon)."]}}